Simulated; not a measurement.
{"material": "amorphous Sn₃₄Ga₃₃In₃₃ oxide", "nominal_atomic_percent": {"Ga": 12.36, "In": 12.36, "O": 62.55, "Sn": 12.73}, "how_its_cells_were_made": "The learned potential PET-MAD-S 1.6 cooled 6 melts of about 100 atoms (starting temperature 3600 to 4100 K) at 80 to 91 K/ps, with its pressure corrected to DFT's, to 45% of their starting temperature, and then to 300 K in a few ps. VASP, in r²SCAN+rVV10 without spin, then relaxed each glass's atoms and volume at 0 K. Springs kept the hot anions from pairing. So fast a quench leaves more disorder than a real glass has, and the composition may really crystallise or unmix.", "cells": 6, "density": {"method": "The volume that VASP's r²SCAN+rVV10 gave after the learned potential's quench.", "known_error": "It was 4% from the measured density (root mean square) in 45 oxide glasses and dense films.", "g_per_cm3": 6.33}, "thermal_conductivity": {"method": "Calculated by the harmonic theory of Allen and Feldman, in r²SCAN+rVV10 without spin, by our plane-wave PAW DFT code. That relaxed each cell's atoms again at its volume, to 0.003 eV/Å, and found its force constants by perturbation theory, at 500 eV and Γ. They were interpolated to 4×4×4 wavevectors, with the long-ranged forces of the Born charges. A mode's diffusivity sums its couplings to the others by the heat flux, and we gave that sum's delta function a Gaussian's standard deviation of 1 to 1.1 meV, which is four spacings of the lower half of the modes. The modes have Bose–Einstein statistics, and the structure is frozen at every temperature. Anharmonicity, the long free paths of sound waves, any electrons' heat and a film's interfaces are left out.", "known_error": "It usually reads low, and it failed its check on films. For about 55 bulk oxide glasses at room temperature, it gave a median 0.8 of the measured value, and 0.65 to 1.1 for eight in ten. About a quarter of those were measured as diffusivities, which we multiplied by our own heat capacities. For 19 oxide and nitride films the median was 0.8 too, but that range was 0.5 to 1.6, and it predicted the changes between one laboratory's films no better than assuming none. In–Zn and In–Ga–Zn oxides read 0.45 to 0.75, and no oxide of Hf or Zr could be checked. Other temperatures are nearly unchecked, and the cold values can be much lower still, as Si₃N₄'s was at 100 K.", "numerical_tests": "In tests on three to fourteen oxide cells each, other k-points, a higher cutoff or HSE06 moved the value at 300 K by under 2%. Twice the atoms moved Al₂O₃'s by 2%, and SiO₂'s by −1 ± 8%. VASP's force constants, with our own sum, agreed within 3% in two cells.", "at_300_k_w_per_m_k": 0.798, "its_standard_error_over_the_cells": 0.02, "by_cell_at_300_k_w_per_m_k": {"1": 0.789, "2": 0.787, "3": 0.827, "4": 0.81, "5": 0.725, "6": 0.85}, "thermal_diffusivity_at_300_k_mm2_per_s": 0.318, "by_temperature_w_per_m_k": {"100 K": 0.438, "150 K": 0.58, "200 K": 0.679, "250 K": 0.749, "300 K": 0.798, "400 K": 0.858, "500 K": 0.891, "600 K": 0.911}}, "minimum_thermal_conductivity": {"method": "Cahill and Pohl's formula, for comparison, with the speeds of sound from Voigt's averages of VASP's r²SCAN+rVV10 elastic constants. For those a learned potential proposed how the ions follow a strain.", "known_error": "For about 75 oxides and nitrides, the value at 300 K was a median 1.0 times the measured one, and 0.7 to 1.6 for eight in ten. Such cells' Young's moduli average about a fifth under the measured ones, so the speeds are probably a tenth low.", "longitudinal_and_transverse_speeds_km_per_s": [5.21, 2.69], "at_300_k_w_per_m_k": 0.97, "at_high_temperature_w_per_m_k": 1.1}, "thermodynamics": {"method": "Our harmonic sums over the same r²SCAN+rVV10 modes of our DFT code, at constant volume.", "known_error": "They weren't checked against measurements. They leave out anharmonicity, expansion, the glass transition and the configurational entropy.", "heat_capacity_j_per_g_k": {"100 K": 0.169, "150 K": 0.25, "200 K": 0.313, "250 K": 0.361, "300 K": 0.396, "400 K": 0.44, "500 K": 0.465, "600 K": 0.481}, "vibrational_entropy_at_300_k_j_per_k_and_mole_of_atoms": 20.3, "zero_point_energy_mev_per_atom": 67.0}, "vibrations": {"method": "Our sums over the same harmonic r²SCAN+rVV10 modes and Allen–Feldman diffusivities of our DFT code, with the cells pooled. A participation ratio is 1 where all atoms share a mode's energy equally.", "known_error": "They weren't checked against measurements. In four cells of various glasses, VASP's wavenumbers agreed within about 5 cm⁻¹ (root mean square). So small a cell describes the lowest band poorly, and overstates a localised mode's participation ratio.", "columns": ["per cent of the modes", "their mean diffusivity in mm²/s", "per cent of the conductivity at 300 K", "their mean participation ratio at Γ", "per cent of the infrared intensity at Γ, by the Born charges of every cell"], "by_wavenumber_per_cm": {"0 to 50": [1.5, 0.938, 5.7, 0.18, 0.2], "50 to 100": [7.7, 0.506, 15.9, 0.27, 1.1], "100 to 150": [10.7, 0.424, 18.1, 0.32, 2.2], "150 to 200": [9.9, 0.385, 14.8, 0.38, 4.3], "200 to 250": [9.1, 0.313, 10.8, 0.41, 5.9], "250 to 300": [8.2, 0.255, 7.4, 0.39, 7.9], "300 to 350": [6.8, 0.214, 4.9, 0.35, 8.0], "350 to 400": [5.3, 0.188, 3.2, 0.25, 8.2], "400 to 450": [5.5, 0.189, 3.1, 0.21, 10.0], "450 to 500": [6.0, 0.244, 4.0, 0.25, 14.8], "500 to 550": [5.9, 0.25, 3.7, 0.25, 12.5], "550 to 600": [6.0, 0.231, 3.1, 0.25, 8.6], "600 to 650": [5.3, 0.224, 2.5, 0.23, 6.3], "650 to 700": [4.9, 0.195, 1.8, 0.19, 4.5], "700 to 750": [4.2, 0.13, 0.9, 0.12, 3.1], "750 to 800": [2.4, 0.047, 0.2, 0.05, 1.6], "800 to 850": [0.7, 0.027, 0.0, 0.03, 0.6], "850 to 900": [0.1, 0.014, 0.0, 0.01, 0.1]}}, "dielectric_response": {"method": "Perturbation theory in r²SCAN+rVV10 by our DFT code, on a shifted 2×2×2 mesh, with the ions' part from the harmonic modes at Γ. One soft mode can dominate that part in a cell, so these are medians over every cell.", "known_error": "These weren't themselves checked against measurements. In 356 oxide cells both constants were a median 2% above those of a method in VASP, whose static constant erred by about 25% against measured oxides. That one was 1.6 to 1.8 times too high for five of nine films with much La or Zr, and only 0.4 to 0.6 of the four highest measured constants, those of Nb₂O₅, SrTa₂O₆, LaLuO₃ and a bismuth borate.", "electronic_dielectric_constant": 4.16, "static_dielectric_constant": 14.5, "mean_born_charges_e": {"Ga": 3.0, "In": 3.31, "O": -2.07, "Sn": 4.07}}, "run_times": ["r²SCAN+rVV10 relaxation, perturbation theory with a field and Allen–Feldman sums in our DFT code, 6 runs (99 to 104 atoms): 600 to 782 s each on 16 vCPUs (AMD EPYC)."]}